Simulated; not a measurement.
{"formula": "CsErZnTe3", "space_group": "Cmcm", "property": "relaxed structure and ground state", "method": {"name": "rev-vdW-DF2", "program": "VASP 6.6.1", "in_general": "The crystal is relaxed with density functional theory in VASP, a plane-wave PAW code, using rev-vdW-DF2, a nonlocal van der Waals functional, with spin. DFT starts from a learned potential's guess (PET-MAD or PET-OMat) where that lies near the starting structure, and from the starting structure too where the guess goes far. A few collinear magnetic orders are tried wherever a moment survives, and the relaxation keeps the starting symmetry unless such an order lowers it. All this is at 0 K, for perfectly ordered crystals, without zero-point energy, spin–orbit coupling or a Hubbard U. VASP gives the energies, forces and stresses, and our own optimiser moves the atoms and the cell, with the stress corrected for the finite cutoff.", "caveats": ["Holding 4f in the core can leave false steps in formation energy against La and Lu, which keep it in the valence. We haven't measured them in rev-vdW-DF2. A frozen 4f shell overstates the lanthanides' contraction. In our r²SCAN tests against measured cells, insulators' volumes were typically 2% too large with Pr or Nd and 1 to 2% too small with Dy to Tm, against 0.5% too large with Y, La or Lu.", "Spin–orbit coupling, which is left out, may narrow this gap. In our tests on 257 tellurides, pooled over methods from PBE and r²SCAN to hybrids and G₀W₀, it took 0.2 eV off the gap in the median, and up to 0.6.", "Our PAW files hold the 4f electrons of Er in the core, as those of a trivalent ion, so its 4f moments and levels are left out unless a method treats that shell by name."]}, "notes": ["Er is calculated as trivalent, with its 4f electrons held in the core, so their moment and levels are left out.", "Holding 4f in the core can leave false steps in formation energy against La and Lu, which keep it in the valence. We haven't measured them in rev-vdW-DF2. A frozen 4f shell overstates the lanthanides' contraction. In our r²SCAN tests against measured cells, insulators' volumes were typically 2% too large with Pr or Nd and 1 to 2% too small with Dy to Tm, against 0.5% too large with Y, La or Lu."], "structure": {"cell": {"a": 4.362, "b": 16.728, "c": 11.539}, "sites": [["Cs", "4c", 0, 0.254, 0.25], ["Er", "4a", 0, 0, 0], ["Zn", "4c", 0, 0.5402, 0.25], ["Te", "4c", 0, 0.9402, 0.25], ["Te", "8f", 0, 0.3769, 0.554]], "relaxed_in": "rev-vdW-DF2", "starting_structure": "a measured one from the Crystallography Open Database", "before_relaxation": {"space_group": "Cmcm", "cell": {"a": 4.36, "b": 16.706, "c": 11.534}, "sites": [["Cs", "4c", 0, 0.2552, 0.25], ["Er", "4a", 0, 0, 0], ["Zn", "4c", 0, 0.5398, 0.25], ["Te", "4c", 0, 0.9412, 0.25], ["Te", "8f", 0, 0.3779, 0.5552]]}}, "values": {"volume_Å3_per_atom": 35.08, "density_g_per_cm3": 5.9, "formation_energy_eV_per_atom": -1.098, "band_gap_eV": 1.29, "least_direct_gap_eV": 1.29, "magnetic_order_without_4f_moments": "none"}, "measured": ["Measured at 153 K: a = 4.360 Å, b = 16.706 Å and c = 11.534 Å (Yao et al., Inorganic Chemistry, 2004; COD 4312036). The relaxed volume is 0.2% larger. In the measured cell, the relaxed fractional coordinates put every atom within 0.03 Å of its measured place."], "notes_on_the_results": {"notes": ["Relaxed CsErZnTe₃: space group Cmcm, 12 atoms in the primitive cell, 35.08 Å³ per atom, 5.90 g/cm³", "Neighbours: Cs has 8 Te (2 at 3.80, 4 at 3.83 and 2 at 4.07 Å). Er has 6 Te (2 at 3.05 and 4 at 3.06 Å) [ErTe₆ octahedron]. Zn has 4 Te (2 at 2.65 and 2 at 2.75 Å) [ZnTe₄ tetrahedron, angles 105 to 117°]. Te1 has 2 Zn at 2.75 Å (105° apart), 2 Er at 3.05 Å and 2 Cs at 3.80 Å. Te2 has 1 Zn at 2.65 Å, 2 Er at 3.06 Å and 3 Cs (2 at 3.83 and 1 at 4.07 Å). The shortest Er–Zn distance is 3.68 Å.", "Formation energy: −1.098 eV per atom, from bcc Cs (space group Im-3m), hcp Er (space group P6_3/mmc), hcp Zn (space group P6_3/mmc) and trigonal Te (space group P3_121).", "Magnetism: no moments survive from a start with parallel spins. Er's 4f moment is left out, since its 4f electrons are held in the core.", "Band gap (rev-vdW-DF2): 1.29 eV, direct, at Γ. Spin–orbit coupling, which is left out, may narrow this gap. In our tests on 257 tellurides, pooled over methods from PBE and r²SCAN to hybrids and G₀W₀, it took 0.2 eV off the gap in the median, and up to 0.6."]}, "run_times": {"this_calculation": ["VASP, rev-vdW-DF2 single point (12 atoms, 16 k-points, spin-polarised, light settings): 54 s on 16 vCPUs (AMD EPYC).", "The learned potential PET-OMat, finite-difference Hessian to precondition DFT's relaxation, 2 runs (12 atoms): 10 to 12 s each on 4 vCPUs (Intel Xeon).", "VASP, rev-vdW-DF2 relaxation, 2 runs (12 atoms): 4.2 min (16 k-points, 4 steps) and 5.0 min (81 k-points, 3 steps) on 16 vCPUs.", "VASP, rev-vdW-DF2 single point with band energies (12 atoms, 24 k-points, bands at 57 k-points): 3.0 min on 16 vCPUs (AMD EPYC).", "Together these used 3.5 vCPU-hours."]}}